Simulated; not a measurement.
{"formula": "La2Pt4AgSb3", "space_group": "P-4m2", "property": "relaxed structure and formation energy", "method": {"name": "r²SCAN", "program": "our DFT code", "known_error": "On compounds other than oxides and halides in our tests, it missed measured formation enthalpies by 0.06 eV per atom and volumes by 1.6% on average. Its competing phases and elements may have used any of our builds. Put on one zero, their energies agreed within 0.13 meV per atom in nine of ten, but about one magnetic run in fifty ended in another state."}, "notes": ["A learned potential took the relaxation's first steps, and DFT finished it. No distortion of lower symmetry was looked for, except any that an order of spins or orbitals brings, so the crystal may be unstable against one.", "The values with spin–orbit coupling rest on a further run, with no atom moved. All the others leave it out. In our tests on six compounds, our DFT code and VASP differed by 0.01 eV per atom on average in the coupling's effect on the formation energy.", "The hull is built from a list of measured and predicted phases of these elements, in the same method. Most of those were relaxed by a learned potential and then loosely by DFT, which in a few left the potential's cell as it was.", "In our tests the cohesive energies of 22 transition metals missed by 0.4 eV per atom on average, and a compound carries its elements' errors in proportion.", "The states at the Fermi level are averaged over about 0.1 eV.", "A label such as Pt1 counts that element's sites, in the structure's order.", "The formation energy is relative to double hcp La, fcc Pt, fcc Ag and rhombohedral Sb.", "Our list of phases has no other structure of this formula, so none was compared."], "values": {"formation_energy_eV_per_atom": -0.915, "energy_above_hull_meV_per_atom": 33, "cohesive_energy_eV_per_atom": 5.02, "band_gap_eV": 0.0, "states_at_fermi_level_per_eV_per_atom": 0.38, "unenhanced_sommerfeld_coefficient_mJ_per_K2_per_mol_of_atoms": 0.89, "density_g_per_cm3": 11.35, "volume_Å3_per_atom": 22.4, "magnetic_order": "none", "formation_energy_with_spin_orbit_eV_per_atom": -0.885, "band_gap_with_spin_orbit_eV": 0.0, "states_at_fermi_level_with_spin_orbit_per_eV_per_atom": 0.38, "dimensions_of_bonding": 3, "is_polar": false, "nearest_neighbours_Å": {"Pt–Sb": 2.56, "Pt–Ag": 2.67, "La–Pt": 3.44}, "neighbours": {"La": "8 Pt (4 at 3.44 and 4 at 3.54 Å), 6 Sb (4 at 3.48 and 2 at 3.55 Å) and 2 Ag at 3.55 Å [1 more Sb at 3.90 Å]", "Pt1 and Pt2": "4 Sb at 2.68 Å, 4 Pt at 3.27 Å and 4 La at 3.44 Å", "Pt3": "3 Sb (1 at 2.56 and 2 at 2.67 Å), 2 Ag at 2.67 Å and 4 La at 3.54 Å", "Ag": "4 Pt at 2.67 Å, 4 Sb at 3.27 Å and 4 La at 3.55 Å [distorted cuboctahedron]", "Sb1": "4 Pt at 2.67 Å, 4 Ag at 3.27 Å and 4 La at 3.55 Å [distorted cuboctahedron]", "Sb2": "5 Pt (1 at 2.56 and 4 at 2.68 Å) and 4 La at 3.48 Å [1 more La at 3.90 Å]"}, "lowest_mixture_of_other_formulas": [{"formula": "LaPtSb", "space_group": "P6_3mc", "share_of_atoms": 0.471, "formation_energy_eV_per_atom": -1.339, "structure_is_by_analogy": true}, {"formula": "LaPt4Ag", "space_group": "F-43m", "share_of_atoms": 0.257, "formation_energy_eV_per_atom": -0.79, "structure_is_from": "Alexandria"}, {"formula": "PtSb2", "space_group": "Pa-3", "share_of_atoms": 0.214, "formation_energy_eV_per_atom": -0.53, "structure_is_from": "the Materials Project"}, {"formula": "Ag", "share_of_atoms": 0.057}], "energy_above_that_mixture_meV_per_atom": 33}, "structure": {"cell": {"a": 4.62, "c": 10.497}, "sites": [["La", "2g", 0, 0.5, 0.2431], ["Pt", "1a", 0, 0, 0], ["Pt", "1b", 0.5, 0.5, 0], ["Pt", "2g", 0, 0.5, 0.6274], ["Ag", "1c", 0.5, 0.5, 0.5], ["Sb", "1d", 0, 0, 0.5], ["Sb", "2g", 0, 0.5, 0.8713]], "relaxed_in": "r²SCAN", "before_relaxation": {"source": "a calculated one from the Alexandria database", "space_group": "P-4m2", "cell": {"a": 4.628, "c": 10.615}, "sites": [["La", "2g", 0, 0.5, 0.2435], ["Pt", "1a", 0, 0, 0], ["Pt", "1b", 0.5, 0.5, 0], ["Pt", "2g", 0, 0.5, 0.6292], ["Ag", "1c", 0.5, 0.5, 0.5], ["Sb", "1d", 0, 0, 0.5], ["Sb", "2g", 0, 0.5, 0.8708]]}}, "notes_on_the_results": {"notes": ["No lower state came from starting with parallel or opposed spins."]}, "run_times": {"relaxation_and_ground_state": ["The learned potential PET-MAD, first guess at the structure, which DFT may not use (10 atoms): 13 s on 4 vCPUs (Intel Xeon).", "Our DFT code, r²SCAN single point, 9 runs: from 12 s (10 atoms, 144 k-points, light settings) to 58 s (20 atoms, 72 k-points, spin-polarised, light settings) on 4 vCPUs (AMD EPYC), summing to 4.6 min.", "Our DFT code, r²SCAN single point, 2 runs (20 atoms, 72 k-points, spin-polarised, light settings): 16 to 31 s each on 16 vCPUs (AMD EPYC).", "Our DFT code, r²SCAN relaxation (10 atoms, 192 k-points, 6 steps): 21 s on 16 vCPUs (AMD EPYC).", "Our DFT code, r²SCAN single point with band energies (10 atoms, 196 k-points, bands at 121 k-points): 10 s on 16 vCPUs (AMD EPYC).", "Our DFT code, r²SCAN single point with density of states (10 atoms, 147 k-points, 1,176-point k-mesh for the density of states): 14 s on 16 vCPUs (AMD EPYC).", "Our DFT code, r²SCAN+SOC single point with density of states (10 atoms, 147 k-points, 1,176-point k-mesh for the density of states): 45 s on 16 vCPUs (AMD EPYC).", "Together these used 56 vCPU-minutes."]}}